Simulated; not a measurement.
{"formula": "Ni3In", "space_group": "I4/mmm", "property": "orbital make-up of the electronic states", "method": {"name": "r²SCAN, with Löwdin's projections of the states", "program": "our DFT code", "known_error": "In our tests on 61 crystals, our DFT code and VASP agreed within 0.05 eV on a centre and 1 point on a share nine times in ten, but another choice of orbitals often changes a share by 10 to 60% of itself, and typically moves a centre by 0.1 eV, or by 0.3 for an early metal's d and 0.7 for a metal's p."}, "notes": ["Our DFT code projects the states on free atoms' orbitals, made orthogonal by Löwdin's method, and our own script averages over energy, so counts and shares are approximate.", "A shell's centre is the mean energy of the middle 80% of its filled states, over all its element's atoms, and its marks are the means around their 10% and 90% points. Its count includes its share of the bonds, so a formally empty shell has one too.", "Energies are from the Fermi level, and states are counted down to −12 eV, or −17 for In 5s and In 5p. A shell may have gaps between its marks, so its centre is a mean and needn't be a level. Weight in a distant band can pull a mark far out, and the centre too.", "Densities of states are of both spins, and are converged to about 5%, except beside narrow peaks and in dips. Those at the Fermi level are averaged over about 0.1 eV, so beside a steep edge they take in its tail.", "The rest of the states lies in shells that aren't named, such as most elements' outer s, or in no orbital, as between the atoms. Most metals' empty p shells aren't projected on, so their neighbours' counts and shares take in part of that weight.", "These states are calculated without spin–orbit coupling, which would split In 5p."], "caution": "The crystal's structure or ground state is in some doubt; see the notes after the results.", "structure": {"cell": {"a": 3.796, "c": 7.018}, "sites": [["Ni", "2a", 0, 0, 0], ["Ni", "4d", 0, 0.5, 0.25], ["In", "2b", 0, 0, 0.5]], "relaxed_in": "r²SCAN", "starting_structure": "a calculated one from the Open Quantum Materials Database"}, "values": {"filled_shells": {"Ni 3d": {"electrons_per_atom": 8.9, "centre_eV": -1.68, "lower_mark_eV": -3.2, "upper_mark_eV": -0.5}, "In 5s": {"electrons_per_atom": 1.3, "centre_eV": -6.81, "lower_mark_eV": -9.0, "upper_mark_eV": -3.0}, "In 5p": {"electrons_per_atom": 2.6, "centre_eV": -3.85, "lower_mark_eV": -6.8, "upper_mark_eV": -1.4}}, "states_at_the_fermi_level_per_eV_per_atom": 0.87, "mean_states_per_eV_per_atom_in_ranges_from_the_fermi_level": {"−1.5 to 0 eV": 2.23, "−0.3 to 0 eV": 1.23, "0 to 0.3 eV": 0.66, "0 to 1.5 eV": 0.45}, "shares_at_the_fermi_level_percent": {"Ni 3d": 89, "In 5p": 6, "In 5s": 1, "the rest": 4}, "states_at_the_fermi_level_per_eV_per_atom_of_its_element": {"Ni 3d": 1.04, "In 5s": 0.032, "In 5p": 0.2}}, "ground_state": {"method": "r²SCAN", "program": "our DFT code", "energy_above_hull_meV_per_atom": 87, "magnetic_order": "antiferromagnetic", "kind_of_order_is_decided_in_this_method": false}, "notes_on_the_results": {"notes": ["Within 1.5 eV of the Fermi level the density of states, per eV and atom and averaged over about 0.1 eV, is highest (3.48) at −1.00 eV. It stays above half of that from −2.48 to −0.53 eV, which reaches beyond those 1.5 eV. Within 1.5 eV of the Fermi level it is lowest (0.31) at the upper end of that range.", "The remaining notes are on the crystal's structure and ground state.", "Another structure of this formula, one from the Materials Project in space group P6_3/mmc, lies 36 meV per atom below the crystal.", "The magnetic order is undecided, since the lowest states are too close to rank with confidence. DFT often gives a metal weak moments that the real one lacks, so this one's may not be real.", "In its magnetic order, a distortion strains the crystal by up to 0.3% and shifts atoms by up to 0.02 Å, which is averaged out in the structure that is given."]}, "run_times": {"this_property": ["Our DFT code, r²SCAN single point with density of states (8 atoms, 11×11×11 k-mesh, 20×20×20 k-mesh for the density of states, spin-polarised): 2.4 min on 16 vCPUs (Intel Xeon)."]}}